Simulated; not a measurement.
{"series": "the S vacancy + H₂ → 2 H on its cations, at the vacancy that S7 leaves in a stack of amorphous HfO₂ on monolayer MoS₂, and in stacks of the same bonding, by the sheet's metal", "what_changes": "the sheet's metal", "about": "These values are gathered from the members' own records, and the series may have further members that aren't given here. A pair of members is compared in the methods that have both. The methods disagree on it if two put it in opposite orders, each by more than any stated margin, and it's otherwise too close to tell if one is within that margin. Signs are counted likewise. A percentage is null where the mean size is within the margin. Agreement between methods doesn't show that they're right.", "quantities": [{"quantity": "the barrier from the start, in eV", "methods_and_checks": ["Plane-wave PAW DFT, with waves that fade out about a cutoff of 510 eV and end at 561, the one k-point (¼, ¼, ¼) and 0.01 eV of Gaussian smearing. A learned potential proposed each route, and r²SCAN and HSE06 each relaxed its ends and its elastic band, unless a member's note says otherwise. The other hybrids are single points on HSE06's path, and the other functionals on r²SCAN's. Each member has its own lowest route, so the partner atoms can differ, as well as what the series changes. A route has a start and an end. Each is this route's own local minimum, with the reactants or the products side by side, and their lowest form can lie well under it. A site alone was relaxed once from the clean stack's structure, with no search for lower forms. In this stack r²SCAN has rVV10 and HSE06 has D3(BJ), and the others have no dispersion. Against 10 measured activation energies of H₂'s reaction with dangling bonds and of the H's loss, with zero-point terms, HSE06 was 0.35 eV off on average (16% of their size). That missed our marks, but beat predicting no change between like cases. The others' mean misses were: HISS 0.36 eV (17%), r²SCAN 0.39 eV (18%). At the Si and Ge of a channel, its barriers counted from H₂ in the gas were on average 0.33 eV too low (21%), and its energies to free an H atom 0.48 eV too high (18%). Some of the measured barriers count from H₂ dissolved in the oxide, which could move that first error by 0.1 eV (6%) either way. Those are all in Si, SiGe, SiC or SiO₂, and no other material's, passivant's or step's energy was checked."], "members": [{"member": "Mo: a vacancy of S, with monolayer MoS₂", "HSE06": 0.32, "HISS": 0.14, "r²SCAN": 0.44, "RPBE": 0.39}, {"member": "W: a vacancy of S, with monolayer WS₂", "HSE06": 0.57, "HISS": 0.58, "r²SCAN": 0.62, "RPBE": 0.59}], "agreement": {"margin": 0.05, "all methods": {"on_each_member's_sign": {"agree": 2, "disagree": 0}, "on_each_pair's_order": {"agree": 1, "disagree": 0}}, "HISS against HSE06": {"on_each_member's_sign": {"agree": 2, "disagree": 0}, "on_each_pair's_order": {"agree": 1, "disagree": 0}, "mean_difference": -0.085, "mean_absolute_difference_as_percent_of_the_mean_size": 21.3, "mean_absolute_difference_in_changes_between_members_as_percent_of_their_mean_size": 76.0}, "r²SCAN against HSE06": {"on_each_member's_sign": {"agree": 2, "disagree": 0}, "on_each_pair's_order": {"agree": 1, "disagree": 0}, "mean_difference": 0.085, "mean_absolute_difference_as_percent_of_the_mean_size": 19.1, "mean_absolute_difference_in_changes_between_members_as_percent_of_their_mean_size": 28.0}, "RPBE against HSE06": {"on_each_member's_sign": {"agree": 2, "disagree": 0}, "on_each_pair's_order": {"agree": 1, "disagree": 0}, "mean_difference": 0.045, "mean_absolute_difference_as_percent_of_the_mean_size": 10.1, "mean_absolute_difference_in_changes_between_members_as_percent_of_their_mean_size": 20.0}}}, {"quantity": "the reverse barrier, in eV", "methods_and_checks": ["Plane-wave PAW DFT, with waves that fade out about a cutoff of 510 eV and end at 561, the one k-point (¼, ¼, ¼) and 0.01 eV of Gaussian smearing. A learned potential proposed each route, and r²SCAN and HSE06 each relaxed its ends and its elastic band, unless a member's note says otherwise. The other hybrids are single points on HSE06's path, and the other functionals on r²SCAN's. Each member has its own lowest route, so the partner atoms can differ, as well as what the series changes. A route has a start and an end. Each is this route's own local minimum, with the reactants or the products side by side, and their lowest form can lie well under it. A site alone was relaxed once from the clean stack's structure, with no search for lower forms. In this stack r²SCAN has rVV10 and HSE06 has D3(BJ), and the others have no dispersion. Against 10 measured activation energies of H₂'s reaction with dangling bonds and of the H's loss, with zero-point terms, HSE06 was 0.35 eV off on average (16% of their size). That missed our marks, but beat predicting no change between like cases. The others' mean misses were: HISS 0.36 eV (17%), r²SCAN 0.39 eV (18%). At the Si and Ge of a channel, its barriers counted from H₂ in the gas were on average 0.33 eV too low (21%), and its energies to free an H atom 0.48 eV too high (18%). Some of the measured barriers count from H₂ dissolved in the oxide, which could move that first error by 0.1 eV (6%) either way. Those are all in Si, SiGe, SiC or SiO₂, and no other material's, passivant's or step's energy was checked."], "members": [{"member": "Mo: a vacancy of S, with monolayer MoS₂", "HSE06": 1.0, "HISS": 0.83, "r²SCAN": 0.87, "RPBE": 0.79}, {"member": "W: a vacancy of S, with monolayer WS₂", "HSE06": 1.26, "HISS": 1.28, "r²SCAN": 1.12, "RPBE": 1.05}], "agreement": {"margin": 0.05, "all methods": {"on_each_member's_sign": {"agree": 2, "disagree": 0}, "on_each_pair's_order": {"agree": 1, "disagree": 0}}, "HISS against HSE06": {"on_each_member's_sign": {"agree": 2, "disagree": 0}, "on_each_pair's_order": {"agree": 1, "disagree": 0}, "mean_difference": -0.075, "mean_absolute_difference_as_percent_of_the_mean_size": 8.4, "mean_absolute_difference_in_changes_between_members_as_percent_of_their_mean_size": 73.1}, "r²SCAN against HSE06": {"on_each_member's_sign": {"agree": 2, "disagree": 0}, "on_each_pair's_order": {"agree": 1, "disagree": 0}, "mean_difference": -0.135, "mean_absolute_difference_as_percent_of_the_mean_size": 11.9, "mean_absolute_difference_in_changes_between_members_as_percent_of_their_mean_size": 3.8}, "RPBE against HSE06": {"on_each_member's_sign": {"agree": 2, "disagree": 0}, "on_each_pair's_order": {"agree": 1, "disagree": 0}, "mean_difference": -0.21, "mean_absolute_difference_as_percent_of_the_mean_size": 18.6, "mean_absolute_difference_in_changes_between_members_as_percent_of_their_mean_size": 0.0}}}, {"quantity": "the reaction energy, in eV", "methods_and_checks": ["Plane-wave PAW DFT, with waves that fade out about a cutoff of 510 eV and end at 561, the one k-point (¼, ¼, ¼) and 0.01 eV of Gaussian smearing. A learned potential proposed each route, and r²SCAN and HSE06 each relaxed its ends and its elastic band, unless a member's note says otherwise. The other hybrids are single points on HSE06's path, and the other functionals on r²SCAN's. Each member has its own lowest route, so the partner atoms can differ, as well as what the series changes. A route has a start and an end. Each is this route's own local minimum, with the reactants or the products side by side, and their lowest form can lie well under it. A site alone was relaxed once from the clean stack's structure, with no search for lower forms. In this stack r²SCAN has rVV10 and HSE06 has D3(BJ), and the others have no dispersion. Against 10 measured activation energies of H₂'s reaction with dangling bonds and of the H's loss, with zero-point terms, HSE06 was 0.35 eV off on average (16% of their size). That missed our marks, but beat predicting no change between like cases. The others' mean misses were: HISS 0.36 eV (17%), r²SCAN 0.39 eV (18%). At the Si and Ge of a channel, its barriers counted from H₂ in the gas were on average 0.33 eV too low (21%), and its energies to free an H atom 0.48 eV too high (18%). Some of the measured barriers count from H₂ dissolved in the oxide, which could move that first error by 0.1 eV (6%) either way. Those are all in Si, SiGe, SiC or SiO₂, and no other material's, passivant's or step's energy was checked."], "members": [{"member": "Mo: a vacancy of S, with monolayer MoS₂", "HSE06": -0.68, "HISS": -0.69, "r²SCAN": -0.43, "RPBE": -0.4}, {"member": "W: a vacancy of S, with monolayer WS₂", "HSE06": -0.69, "HISS": -0.71, "r²SCAN": -0.5, "RPBE": -0.46}], "agreement": {"margin": 0.05, "all methods": {"on_each_member's_sign": {"agree": 2, "disagree": 0}, "on_each_pair's_order": {"agree": 0, "disagree": 0, "too_close_to_tell": 1}}, "HISS against HSE06": {"on_each_member's_sign": {"agree": 2, "disagree": 0}, "on_each_pair's_order": {"agree": 0, "disagree": 0, "too_close_to_tell": 1}, "mean_difference": -0.015, "mean_absolute_difference_as_percent_of_the_mean_size": 2.2, "mean_absolute_difference_in_changes_between_members_as_percent_of_their_mean_size": null}, "r²SCAN against HSE06": {"on_each_member's_sign": {"agree": 2, "disagree": 0}, "on_each_pair's_order": {"agree": 0, "disagree": 0, "too_close_to_tell": 1}, "mean_difference": 0.22, "mean_absolute_difference_as_percent_of_the_mean_size": 32.1, "mean_absolute_difference_in_changes_between_members_as_percent_of_their_mean_size": null}, "RPBE against HSE06": {"on_each_member's_sign": {"agree": 2, "disagree": 0}, "on_each_pair's_order": {"agree": 0, "disagree": 0, "too_close_to_tell": 1}, "mean_difference": 0.255, "mean_absolute_difference_as_percent_of_the_mean_size": 37.2, "mean_absolute_difference_in_changes_between_members_as_percent_of_their_mean_size": null}}}, {"quantity": "the top's height over the separated reactants, with the site neutral, any molecule in the gas and any carrier at the band edge of the material that each member names, in eV", "methods_and_checks": ["Plane-wave PAW DFT, with waves that fade out about a cutoff of 510 eV and end at 561, the one k-point (¼, ¼, ¼) and 0.01 eV of Gaussian smearing. A learned potential proposed each route, and r²SCAN and HSE06 each relaxed its ends and its elastic band, unless a member's note says otherwise. The other hybrids are single points on HSE06's path, and the other functionals on r²SCAN's. Each member has its own lowest route, so the partner atoms can differ, as well as what the series changes. A route has a start and an end. Each is this route's own local minimum, with the reactants or the products side by side, and their lowest form can lie well under it. A site alone was relaxed once from the clean stack's structure, with no search for lower forms. In this stack r²SCAN has rVV10 and HSE06 has D3(BJ), and the others have no dispersion. Against 10 measured activation energies of H₂'s reaction with dangling bonds and of the H's loss, with zero-point terms, HSE06 was 0.35 eV off on average (16% of their size). That missed our marks, but beat predicting no change between like cases. The others' mean misses were: HISS 0.36 eV (17%), r²SCAN 0.39 eV (18%). At the Si and Ge of a channel, its barriers counted from H₂ in the gas were on average 0.33 eV too low (21%), and its energies to free an H atom 0.48 eV too high (18%). Some of the measured barriers count from H₂ dissolved in the oxide, which could move that first error by 0.1 eV (6%) either way. Those are all in Si, SiGe, SiC or SiO₂, and no other material's, passivant's or step's energy was checked."], "members": [{"member": "Mo: a vacancy of S, with monolayer MoS₂", "HSE06": 0.41, "HISS": 0.45, "r²SCAN": 0.57, "RPBE": 0.99}, {"member": "W: a vacancy of S, with monolayer WS₂", "HSE06": 0.65, "HISS": 0.89, "r²SCAN": 0.76, "RPBE": 1.2}], "agreement": {"margin": 0.05, "all methods": {"on_each_member's_sign": {"agree": 2, "disagree": 0}, "on_each_pair's_order": {"agree": 1, "disagree": 0}}, "HISS against HSE06": {"on_each_member's_sign": {"agree": 2, "disagree": 0}, "on_each_pair's_order": {"agree": 1, "disagree": 0}, "mean_difference": 0.14, "mean_absolute_difference_as_percent_of_the_mean_size": 26.4, "mean_absolute_difference_in_changes_between_members_as_percent_of_their_mean_size": 83.3}, "r²SCAN against HSE06": {"on_each_member's_sign": {"agree": 2, "disagree": 0}, "on_each_pair's_order": {"agree": 1, "disagree": 0}, "mean_difference": 0.135, "mean_absolute_difference_as_percent_of_the_mean_size": 25.5, "mean_absolute_difference_in_changes_between_members_as_percent_of_their_mean_size": 20.8}, "RPBE against HSE06": {"on_each_member's_sign": {"agree": 2, "disagree": 0}, "on_each_pair's_order": {"agree": 1, "disagree": 0}, "mean_difference": 0.565, "mean_absolute_difference_as_percent_of_the_mean_size": 106.6, "mean_absolute_difference_in_changes_between_members_as_percent_of_their_mean_size": 12.5}}}]}